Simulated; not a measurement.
{"series": "Exchange of Cl in MCl3 with HF, in the gas", "what_changes": "the central atom, M", "about": "These values are gathered from the members' own records, and the series may have further members that aren't given here. A pair of members is compared in the methods that have both. The methods disagree on it if two put it in opposite orders, each by more than any stated margin, and it's otherwise too close to tell if one is within that margin. Signs are counted likewise. A percentage is null where the mean size is within the margin. Agreement between methods doesn't show that they're right.", "quantities": [{"quantity": "the reaction's enthalpy at 298 K, in kJ/mol", "methods_and_checks": ["Single points, in Gaussian bases, on PBE0-D3(BJ) structures, with shared vibrational and spin–orbit terms. CCSD(T) is in a triple-zeta basis, with MP2's correction to quadruple zeta. A member may never have been made. The check that follows covers only the members that are marked as within it. On 30 measured exchange enthalpies (nearly all the mean, per ligand, of replacing all of a centre's halides, methyls or hydrides with HF or water), ωB97M-V is off by a mean of 5 kJ/mol (11%), and passes the marks that were set beforehand."], "members": [{"member": "BCl3", "note": "It's within the check.", "ωB97M-V": -61.4, "PBE0-D3(BJ)": -54.4, "r²SCAN-D4": -61.6, "ωB97M(2)": -59.4, "CCSD(T)": -58.9}, {"member": "AlCl3", "note": "It's within the check.", "ωB97M-V": -23.2, "PBE0-D3(BJ)": -16.9, "r²SCAN-D4": -24.6, "ωB97M(2)": -23.6, "CCSD(T)": -25.7}, {"member": "InCl3", "ωB97M-V": 53.4, "PBE0-D3(BJ)": 58.8, "r²SCAN-D4": 50.0, "ωB97M(2)": 52.9, "CCSD(T)": 57.4}, {"member": "PCl3", "note": "It's within the check.", "ωB97M-V": -36.3, "PBE0-D3(BJ)": -24.7, "r²SCAN-D4": -32.9, "ωB97M(2)": -35.7, "CCSD(T)": -31.8}, {"member": "AsCl3", "note": "It's within the check.", "ωB97M-V": -2.0, "PBE0-D3(BJ)": 8.2, "r²SCAN-D4": -1.1, "ωB97M(2)": -2.3, "CCSD(T)": 4.8}, {"member": "BiCl3", "ωB97M-V": 27.6, "PBE0-D3(BJ)": 36.2, "r²SCAN-D4": 25.6, "ωB97M(2)": 26.3, "CCSD(T)": 33.5}], "agreement": {"margin": 4.0, "all methods": {"on_each_member's_sign": {"agree": 5, "disagree": 0, "too_close_to_tell": 1}, "on_each_pair's_order": {"agree": 15, "disagree": 0}}, "PBE0-D3(BJ) against ωB97M-V": {"on_each_member's_sign": {"agree": 5, "disagree": 0, "too_close_to_tell": 1}, "on_each_pair's_order": {"agree": 15, "disagree": 0}, "mean_difference": 8.18, "mean_absolute_difference_as_percent_of_the_mean_size": 24.1, "mean_absolute_difference_in_changes_between_members_as_percent_of_their_mean_size": 5.6}, "r²SCAN-D4 against ωB97M-V": {"on_each_member's_sign": {"agree": 5, "disagree": 0, "too_close_to_tell": 1}, "on_each_pair's_order": {"agree": 15, "disagree": 0}, "mean_difference": -0.45, "mean_absolute_difference_as_percent_of_the_mean_size": 5.5, "mean_absolute_difference_in_changes_between_members_as_percent_of_their_mean_size": 5.6}, "ωB97M(2) against ωB97M-V": {"on_each_member's_sign": {"agree": 5, "disagree": 0, "too_close_to_tell": 1}, "on_each_pair's_order": {"agree": 15, "disagree": 0}, "mean_difference": 0.0167, "mean_absolute_difference_as_percent_of_the_mean_size": 2.5, "mean_absolute_difference_in_changes_between_members_as_percent_of_their_mean_size": 2.5}, "CCSD(T) against ωB97M-V": {"on_each_member's_sign": {"agree": 5, "disagree": 0, "too_close_to_tell": 1}, "on_each_pair's_order": {"agree": 15, "disagree": 0}, "mean_difference": 3.53, "mean_absolute_difference_as_percent_of_the_mean_size": 12.8, "mean_absolute_difference_in_changes_between_members_as_percent_of_their_mean_size": 7.3}}}, {"quantity": "the saddle point's enthalpy over the separate reactants at 298 K, in kJ/mol", "methods_and_checks": ["Single points, in Gaussian bases, on PBE0-D3(BJ) structures, with shared vibrational and spin–orbit terms. CCSD(T) is in a triple-zeta basis, with MP2's correction to quadruple zeta. A member may never have been made. The check that follows covers only the members that are marked as within it. A check on 9 measured activation energies (of β-hydride elimination from alkyls of B, Al and Ga, and of the decay of SiH4, Si2H6 and GeH4) missed its marks, as only 5 gave a saddle in PBE0. With ωB97M-V added for such saddles, 9 of the same cases give one, and ωB97M-V is off by a mean of 10 kJ/mol (6.3%), and most on Si2H6, whose saddle lies under its products. Its changes between like molecules are 83% off, and too few are clear for a verdict. Any complex of the two reactants isn't calculated here. Where a Lewis acid meets a base such as NH3 or H2O, the barrier from their complex can be higher by 100 kJ/mol or more."], "members": [{"member": "BCl3", "ωB97M-V": 57.3, "PBE0-D3(BJ)": 54.2, "r²SCAN-D4": 45.8, "ωB97M(2)": 65.4, "CCSD(T)": 69.2}, {"member": "AlCl3", "note": "The saddle lies below the separate reactants, which first bind to each other. In enthalpy the saddle lies below the separate products, so parting those takes more than this barrier.", "ωB97M-V": -40.7, "PBE0-D3(BJ)": -44.9, "r²SCAN-D4": -56.7, "ωB97M(2)": -36.4, "CCSD(T)": -35.8}, {"member": "InCl3", "note": "PBE0-D3(BJ) gave no saddle here that could be followed down to both sides, so for this barrier the structures and vibrations of the saddle and the reactants are ωB97M-V's. In enthalpy the saddle lies below the separate products, so parting those takes more than this barrier.", "ωB97M-V": 5.6, "PBE0-D3(BJ)": 6.5, "r²SCAN-D4": -9.0, "ωB97M(2)": 6.3, "CCSD(T)": 12.2}, {"member": "PCl3", "ωB97M-V": 139.1, "PBE0-D3(BJ)": 135.7, "r²SCAN-D4": 120.3, "ωB97M(2)": 147.7, "CCSD(T)": 154.2}, {"member": "AsCl3", "ωB97M-V": 101.4, "PBE0-D3(BJ)": 96.5, "r²SCAN-D4": 84.5, "ωB97M(2)": 108.9, "CCSD(T)": 115.1}, {"member": "BiCl3", "ωB97M-V": 36.6, "PBE0-D3(BJ)": 33.3, "r²SCAN-D4": 19.4, "ωB97M(2)": 40.7, "CCSD(T)": 46.5}], "agreement": {"margin": 4.0, "all methods": {"on_each_member's_sign": {"agree": 5, "disagree": 1}, "on_each_pair's_order": {"agree": 15, "disagree": 0}}, "PBE0-D3(BJ) against ωB97M-V": {"on_each_member's_sign": {"agree": 6, "disagree": 0}, "on_each_pair's_order": {"agree": 15, "disagree": 0}, "mean_difference": -3.0, "mean_absolute_difference_as_percent_of_the_mean_size": 5.2, "mean_absolute_difference_in_changes_between_members_as_percent_of_their_mean_size": 2.7}, "r²SCAN-D4 against ωB97M-V": {"on_each_member's_sign": {"agree": 5, "disagree": 1}, "on_each_pair's_order": {"agree": 15, "disagree": 0}, "mean_difference": -15.8, "mean_absolute_difference_as_percent_of_the_mean_size": 25.0, "mean_absolute_difference_in_changes_between_members_as_percent_of_their_mean_size": 3.7}, "ωB97M(2) against ωB97M-V": {"on_each_member's_sign": {"agree": 6, "disagree": 0}, "on_each_pair's_order": {"agree": 15, "disagree": 0}, "mean_difference": 5.55, "mean_absolute_difference_as_percent_of_the_mean_size": 8.7, "mean_absolute_difference_in_changes_between_members_as_percent_of_their_mean_size": 4.5}, "CCSD(T) against ωB97M-V": {"on_each_member's_sign": {"agree": 6, "disagree": 0}, "on_each_pair's_order": {"agree": 15, "disagree": 0}, "mean_difference": 10.3, "mean_absolute_difference_as_percent_of_the_mean_size": 16.3, "mean_absolute_difference_in_changes_between_members_as_percent_of_their_mean_size": 6.2}}}]}